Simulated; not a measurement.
{"formula": "Y3CuSe2", "space_group": "C2/m", "property": "electric field gradients and quadrupole couplings", "method": {"name": "r²SCAN", "program": "dft", "known_error": "In our tests on 74 crystals, 83 quadrupole couplings of various elements lay typically 10% from the measured ones, and within 25% four times in five, though small ones can be far off."}, "notes": ["The gradients are for atoms at rest. Vzz is the tensor's principal value of largest size. A coupling is the size of eQVzz/h, for the isotope's tabulated quadrupole moment Q (Stone, IAEA, INDC(NDS)-0833, 2021). A site's number counts its element's sites in the structure's order."], "caution": "Some of these results are doubtful; see the notes after them.", "values": {"sites": {"Y1": {"Vzz_1e21_V_per_m2": -2.35, "asymmetry": 0.98}, "Y2": {"Vzz_1e21_V_per_m2": -2.39, "asymmetry": 0.78}, "Cu": {"Vzz_1e21_V_per_m2": -2.59, "asymmetry": 0.19, "Vzz_axis": "at 54° to its shortest bond (to Y)", "isotope": "63Cu", "quadrupole_coupling_size_MHz": 13.8, "highest_NQR_line_MHz": 6.93}, "Se1": {"Vzz_1e21_V_per_m2": 2.0, "asymmetry": 0.22}, "Se2": {"Vzz_1e21_V_per_m2": -3.54, "asymmetry": 0.09}, "Se3": {"Vzz_1e21_V_per_m2": 1.65, "asymmetry": 0.43}}}, "structure": {"cell": {"a": 6.933, "b": 12.089, "c": 7.224, "beta": 108.91}, "sites": [["Y", "4i", 0.2602, 0, 0.759], ["Y", "8j", 0.2491, 0.3299, 0.7588], ["Cu", "4g", 0, 0.332, 0], ["Se", "2a", 0, 0, 0], ["Se", "2d", 0, 0.5, 0.5], ["Se", "4h", 0, 0.1617, 0.5]], "relaxed_in": "r²SCAN", "starting_structure": "a calculated one from the Alexandria database"}, "ground_state": {"method": "r²SCAN", "program": "dft", "energy_above_hull_meV_per_atom": 51, "magnetic_order": "none"}, "notes_on_the_results": {"notes": ["By Löwdin's projections, Cu's d orbitals hold 9.69 electrons, and dxy + dx²−y² − (dxz + dyz)/2 − dz² is +0.01, with z along the axis of Vzz. These counts move charge from anions to cations, so they compare only between sites with like neighbours, and to about 0.03 electron. A positive imbalance makes Vzz more positive, but uneven p orbitals, which aren't counted, often outweigh it.", "At Y1, Y2, Se1, Se2 and Se3, a coarser mesh of k-points may change the gradient by up to a quarter, or by 0.04 × 10²¹ V/m² where it is small.", "Where the asymmetry is near 1, Vzz's sign and axis say little."]}, "run_times": {"this_property": ["r²SCAN single point with electric field gradients, 2 runs (12 atoms): 10 s (288 k-points) and 40 s (9×9×9 k-mesh) on 16 vCPUs (AMD EPYC).", "r²SCAN single point (12 atoms, 288 k-points): 25 s on 16 vCPUs (AMD EPYC).", "Together these used 20 vCPU-minutes."]}}